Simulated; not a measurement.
{"formula": "BaAuSeF", "space_group": "Cmme", "property": "surface energy and band edges", "of": {"face": "(1 1 0)", "termination": "half a plane of Au, with BaSeF at 1.13 Å beneath it as cut"}, "method": {"name": "r²SCAN on a slab, with HSE06 for the band edges that are marked so", "program": "dft", "known_error": "In our tests on ten faces, ionisation energies were on average 0.4 eV off in HSE06 and 0.8 in r²SCAN, and up to 1.1 and 1.7 too low (MgO), and seven faces' affinities 0.3 and 0.4 eV off on average, and up to 0.9 and 1.2; the surface energy is untested."}, "notes": ["The cut leaves half of one plane on each side, and a face that ends in a whole plane can have very different values.", "The cut breaks 9.5 Ba–Se (3.44 to 3.48 Å), 4.8 Ba–F (2.67 Å) and 2.4 Au–Se (2.46 Å) bonds per nm², besides 2.4 Au–Au (3.17 Å) contacts, for the two new faces together.", "The slab is bare and stoichiometric. A learned potential (PET-OMat) chose its cut and starting positions, from which r²SCAN relaxed it, with its middle held. A reconstruction may have been missed.", "The remaining notes are on the crystal's structure and ground state.", "In our tests on compounds of Rh, Ir, Pd, Pt or Au with oxygen or a halogen, the gap in r²SCAN was typically 30 to 50% narrower than HSE06's, which may itself be too wide.", "With spin–orbit coupling a gap in r²SCAN is usually too narrow, so it needn't be nearer the real one than the gap without."], "caution": "Some of these results are doubtful; see the notes after them.", "values": {"surface_energy_J_per_m2": 0.52, "ionisation_energy_eV": 4.22, "electron_affinity_eV": 2.23, "ionisation_energy_hse06_eV": 4.56, "electron_affinity_hse06_eV": 2.17, "gap_at_face_eV": 1.99, "tensile_surface_stress_averaged_over_directions_N_per_m": 0.2, "outer_atoms_move_out_from_slab_middle_A": {"Au": -0.63}}, "structure": {"cell": {"a": 6.34, "b": 6.42, "c": 9.298}, "sites": [["Ba", "4g", 0, 0.25, 0.3456], ["Au", "4c", 0, 0, 0], ["Se", "4g", 0, 0.25, 0.7991], ["F", "4b", 0.25, 0, 0.5]], "relaxed_in": "r²SCAN", "starting_structure": "a guess, made by putting other elements into another crystal's structure, and relaxing or resizing it with learned potentials", "slab": {"atoms": 80, "thickness_A": 22.6, "surface_cell": {"a": 9.02, "b": 9.3, "gamma": 90.0}}}, "ground_state": {"method": "r²SCAN", "program": "dft", "energy_above_hull_meV_per_atom": 0, "magnetic_order": "none"}, "notes_on_the_results": {"notes": ["Relaxing forms new Au–Se bonds of 2.48 Å in place of severed ones.", "It moves Au atoms by up to 1.9 Å, so the values are of a face that has rearranged, and may no longer end as it was cut.", "The values leave out spin–orbit coupling, which takes the crystal's gap from 1.99 to 1.82 eV, and can move both band edges."]}, "run_times": {"this_property": ["The learned potential PET-OMat, first guess at the structure, which DFT may not use (8 atoms): 10 s on 4 vCPUs (AMD EPYC).", "The learned potential PET-OMat, screening and relaxations of candidate slabs, 3 runs (at most 128 atoms): from 1.7 min (1 face) to 5.1 min (13 faces) on 16 vCPUs (AMD EPYC), summing to 9.0 min.", "r²SCAN relaxation in a fixed cell, 6 runs (cell with vacuum): from 29 s (32 atoms, 9 k-points, 6 steps) to 84 s (80 atoms, 4 k-points, 6 steps) on 16 vCPUs (AMD EPYC), summing to 5.7 min.", "r²SCAN single point, 5 runs: from 12 s (8 atoms, 64 k-points) to 44 s (32 atoms, 8 k-points, cell with vacuum) on 4 vCPUs (AMD EPYC), summing to 1.9 min.", "r²SCAN single point, 7 runs (cell with vacuum): from 22 s (48 atoms, 4 k-points) to 81 s (80 atoms, 6 k-points) on 16 vCPUs (AMD EPYC), summing to 4.7 min.", "r²SCAN single point with band energies, 3 runs (cell with vacuum): from 60 s (48 atoms, 8 k-points, bands at 15 k-points) to 3.4 min (80 atoms, 9 k-points, bands at 14 k-points) on 16 vCPUs (AMD EPYC), summing to 6.4 min.", "r²SCAN single point with band energies (8 atoms, 75 k-points, bands at 1 k-point): 5 s on 4 vCPUs (AMD EPYC).", "HSE06 single point with band energies (8 atoms, 75 k-points, bands at 3 k-points): 17 s on 16 vCPUs (AMD EPYC).", "HSE06 single point, 3 runs (4 k-points, cell with vacuum): from 52 s (32 atoms) to 2.6 min (48 atoms) on 16 vCPUs (AMD EPYC), summing to 5.7 min.", "Together these used 8.6 vCPU-hours.", "These runs were for 3 cuts of its faces together."]}}